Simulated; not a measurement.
{"formula": "ZrAl3", "space_group": "Pmmn", "property": "electric field gradients and quadrupole couplings", "method": {"name": "r²SCAN", "program": "dft", "known_error": "In our tests on 74 crystals, 83 quadrupole couplings of various elements lay typically 10% from the measured ones, and within 25% four times in five, though small ones can be far off."}, "notes": ["The gradients are for atoms at rest. Vzz is the tensor's principal value of largest size. A coupling is the size of eQVzz/h, for the isotope's tabulated quadrupole moment Q (Stone, IAEA, INDC(NDS)-0833, 2021). A site's number counts its element's sites in the structure's order."], "caution": "Some of these results are doubtful; see the notes after them.", "structure": {"origin_choice": 2, "cell": {"a": 5.621, "b": 13.893, "c": 5.332}, "sites": [["Zr", "2a", 0.25, 0.25, 0.0904], ["Zr", "4e", 0.25, 0.5909, 0.6467], ["Al", "2b", 0.25, 0.75, 0.9972], ["Al", "4e", 0.25, 0.0813, 0.3665], ["Al", "4f", 0.0155, 0.25, 0.5764], ["Al", "8g", 0.0023, 0.0826, 0.8583]], "relaxed_in": "r²SCAN", "starting_structure": "a calculated one from the Alexandria database"}, "values": {"sites": {"Zr1": {"Vzz_1e21_V_per_m2": 2.58, "asymmetry": 0.65, "isotope": "91Zr", "quadrupole_coupling_size_MHz": 11.0, "highest_NQR_line_MHz": 3.08}, "Zr2": {"Vzz_1e21_V_per_m2": -4.25, "asymmetry": 0.9, "isotope": "91Zr", "quadrupole_coupling_size_MHz": 18.1, "highest_NQR_line_MHz": 4.86}, "Al1": {"Vzz_1e21_V_per_m2": -2.24, "asymmetry": 0.75, "Vzz_axis": "along a (towards a neighbouring Zr)", "isotope": "27Al", "quadrupole_coupling_size_MHz": 7.93, "highest_NQR_line_MHz": 2.19}, "Al2": {"Vzz_1e21_V_per_m2": 3.61, "asymmetry": 0.25, "Vzz_axis": "at 86° to its shortest bond (to Zr)", "isotope": "27Al", "quadrupole_coupling_size_MHz": 12.8, "highest_NQR_line_MHz": 3.79}, "Al3": {"Vzz_1e21_V_per_m2": -0.92, "asymmetry": 0.29, "Vzz_axis": "at 83° to its shortest bond (to Al)", "isotope": "27Al", "quadrupole_coupling_size_MHz": 3.25, "highest_NQR_line_MHz": 0.959}, "Al4": {"Vzz_1e21_V_per_m2": -1.29, "asymmetry": 0.38, "Vzz_axis": "at 90° to its shortest bond (to Al)", "isotope": "27Al", "quadrupole_coupling_size_MHz": 4.56, "highest_NQR_line_MHz": 1.33}}}, "ground_state": {"method": "r²SCAN", "program": "dft", "energy_above_hull_meV_per_atom": 43, "magnetic_order": "none"}, "notes_on_the_results": {"notes": ["By Löwdin's projections, Al1's p orbital along the axis of Vzz holds 0.77 electrons, and the two across it 0.66 each on average; Al2's p orbital along the axis of Vzz holds 0.54 electrons, and the two across it 0.76 each on average; Al4's p orbital along the axis of Vzz holds 0.82 electrons, and the two across it 0.70 each on average. These counts move charge from anions to cations, so they compare only between sites with like neighbours, and to about 0.03 electron. In our tests such counts followed large changes of a gradient, but not always those of about 10%.", "At Zr1 and Zr2, a coarser mesh of k-points may change the gradient by up to a quarter, or by 0.04 × 10²¹ V/m² where it is small.", "Where the asymmetry is near 1, Vzz's sign and axis say little.", "The remaining notes are on the crystal's structure and ground state.", "The crystal lies 43 meV per atom above another structure of this formula, a measured one (COD 2100751) in space group I4/mmm."]}, "run_times": {"this_property": ["r²SCAN single point with electric field gradients, 2 runs (24 atoms): 7 s (240 k-points) and 9 s (432 k-points) on 16 vCPUs.", "r²SCAN single point (24 atoms, 240 k-points): 14 s on 16 vCPUs (Intel Xeon).", "Together these used 8.0 vCPU-minutes."]}}